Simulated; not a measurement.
{"series": "the Si vacancy in a stack of SiO₂ on strained Si₀.₅Ge₀.₅(001), by its depth at interface 1, strained Si₀.₅Ge₀.₅(001) under SiO₂", "what_changes": "its depth, and with it the local bonds and strain, and the potential of any built-in field, which in a glass is an accident of this small cell", "about": "These values are gathered from the members' own records, and the series may have further members that aren't given here. A pair of members is compared in the methods that have both. The methods disagree on it if two put it in opposite orders, each by more than any stated margin, and it's otherwise too close to tell if one is within that margin. Signs are counted likewise. A percentage is null where the mean size is within the margin. Agreement between methods doesn't show that they're right.", "quantities": [{"quantity": "the level 0/−1, in eV over the valence edge of Si₀.₅Ge₀.₅", "methods_and_checks": ["Plane-wave PAW DFT, with waves that fade out about a cutoff of 510 eV and end at 561, the one k-point (¼, ¼, ¼) and 0.01 eV of Gaussian smearing. The meta-GGA r²SCAN and the screened hybrid HSE06 each relaxed all the atoms, at a fixed lattice. Each cell is a periodic stack of 200 to 350 atoms or so, and a charge's images are corrected for in a model of layered dielectrics. Each charge has the lowest form that a search found near that site with the charge kept at the defect. Where a level lies outside the stack's gap, one of its charges is only metastable, and may lie several eV over a form that gives its carrier to the bands. A layer's band edges are calculated apart, in the same functional on a k-mesh, and lined up by the potential at its inner atoms. They are the bulk material's, and lack a thin layer's confinement, though a monolayer's are those of the lone sheet. A crystal's have r²SCAN's shift from spin–orbit coupling, which nothing else has, and a glass's lie in the tails of its bands. Against 10 measured levels of dangling bonds at Si and SiC under SiO₂, HSE06 was 0.58 eV off on average (28% of the gap). That failed our check, as it did no better between like cases than predicting no change. On Si its +1/0 levels were on average 0.31 eV too low (28%), and its 0/−1 levels 0.13 eV too high (12%). On SiC those of a C adatom over a second-layer C, which may not be the measured centre, were 2.01 eV too high (62%). Against 46 measured levels of main-group defects in bulk crystals, placed in the middle of such stacks' channels, HSE06 gave a value for 43, and was 0.13 eV off on average (7% of the gap). That missed our marks, but beat predicting no change between like cases. Against 24 measured levels of transition metals placed likewise, HSE06 was 0.18 eV off on average (13% of the gap). That passed our check. Against 9 measured levels in insulators, which are less surely assigned, HSE06 gave a value for 7, and was 0.54 eV off on average (8% of the insulator's calculated gap), mostly too low. That missed our marks, but beat predicting no change between like cases. Against 36 measured valence offsets at insulators, HSE06 was 0.73 eV off on average (36% of their size), mostly too low. That missed our marks, but beat predicting no change between like cases. HSE06's isotropic hyperfine couplings were a median of 22% from 9 measured ones. That missed our marks, but beat predicting no change between like cases. On SiO₂ on strained Si₀.₅Ge₀.₅(001): The disorder of so small a cell leaves a built-in field of about 0.5 V/nm in the film, in HSE06, which shifts its levels with depth."], "members": [{"member": "7.9 Å into the Si₀.₅Ge₀.₅ from interface 1, strained Si₀.₅Ge₀.₅(001) under SiO₂ (at Si64, which was bonded to two Ge and two Si)", "note": "In HSE06's charge −3 a neighbouring Si has moved into the vacant site and left its own, which makes another defect. So a level between such a charge and another joins two different defects. In charge −3 the atoms ended in different forms in HSE06 and r²SCAN, so part of their difference is one of structure.", "HSE06": 0.25, "HISS": 0.47, "TASK": 0.16, "r²SCAN": 0.03}, {"member": "4.9 Å into the Si₀.₅Ge₀.₅ from interface 1, strained Si₀.₅Ge₀.₅(001) under SiO₂ (at Si74, which was bonded to two Ge and two Si)", "note": "In HSE06's charge −3 every held start rebonded, so that the defect left the site at which it was made, or spread into the glass. A level to a charge that stayed includes that rearrangement, which needn't be undone when the carrier returns. In r²SCAN charge 0 lies 0.30 eV lower, by its relaxation alone, once the defect has moved to a site nearby, which isn't counted here. In r²SCAN charge −1 lies 0.23 eV lower, by its relaxation alone, once the defect has moved to a site nearby, which isn't counted here. In r²SCAN charge −2 lies 0.21 eV lower, by its relaxation alone, once the defect has moved to a site nearby, which isn't counted here.", "HSE06": 0.08, "TASK": 0.04, "r²SCAN": -0.07}, {"member": "2.2 Å into the Si₀.₅Ge₀.₅ from interface 1, strained Si₀.₅Ge₀.₅(001) under SiO₂ (at Si96, which was bonded to two Ge and two Si)", "note": "A cell of twice the area moves HSE06's energy of charge 0 by +0.28 eV, so the values aren't converged to better than that.", "HSE06": 0.31, "HISS": 0.46, "TASK": 0.16}, {"member": "0.9 Å into the Si₀.₅Ge₀.₅ from interface 1, strained Si₀.₅Ge₀.₅(001) under SiO₂ (at Si98, which was bonded to two O, one Ge and one Si)", "note": "In HSE06's charge 0 and −1 a neighbouring Si has moved into the vacant site and left its own, which makes another defect. So a level between such a charge and another joins two different defects. A cell of twice the area moves HSE06's energy of charge 0 by +0.19 eV, so the values aren't converged to better than that.", "HSE06": 0.62, "TASK": 0.44, "r²SCAN": 0.38}, {"member": "0.6 Å into the amorphous SiO₂ from interface 1, strained Si₀.₅Ge₀.₅(001) under SiO₂ (at Si105, which was bonded to two O, one Ge and one Si)", "note": "In HSE06's charge 0, −1 and −2 the defect's rebonding has left Si94 short of a bond, about 6 Å away and 2.2 Å into the Si₀.₅Ge₀.₅ from interface 1, strained Si₀.₅Ge₀.₅(001) under SiO₂. A carrier on such an atom counts as staying at the defect, but the place given and the model of the images don't follow it there. A cell of twice the area moves HSE06's energy of charge 0 by +0.32 eV, −1 by +0.28 eV and −2 by +0.27 eV, so the values aren't converged to better than that.", "HSE06": 0.06, "HISS": 0.17, "TASK": -0.18, "r²SCAN": -0.17}]}, {"quantity": "the level −1/−2, in eV over the valence edge of Si₀.₅Ge₀.₅", "methods_and_checks": ["Plane-wave PAW DFT, with waves that fade out about a cutoff of 510 eV and end at 561, the one k-point (¼, ¼, ¼) and 0.01 eV of Gaussian smearing. The meta-GGA r²SCAN and the screened hybrid HSE06 each relaxed all the atoms, at a fixed lattice. Each cell is a periodic stack of 200 to 350 atoms or so, and a charge's images are corrected for in a model of layered dielectrics. Each charge has the lowest form that a search found near that site with the charge kept at the defect. Where a level lies outside the stack's gap, one of its charges is only metastable, and may lie several eV over a form that gives its carrier to the bands. A layer's band edges are calculated apart, in the same functional on a k-mesh, and lined up by the potential at its inner atoms. They are the bulk material's, and lack a thin layer's confinement, though a monolayer's are those of the lone sheet. A crystal's have r²SCAN's shift from spin–orbit coupling, which nothing else has, and a glass's lie in the tails of its bands. Against 10 measured levels of dangling bonds at Si and SiC under SiO₂, HSE06 was 0.58 eV off on average (28% of the gap). That failed our check, as it did no better between like cases than predicting no change. On Si its +1/0 levels were on average 0.31 eV too low (28%), and its 0/−1 levels 0.13 eV too high (12%). On SiC those of a C adatom over a second-layer C, which may not be the measured centre, were 2.01 eV too high (62%). Against 46 measured levels of main-group defects in bulk crystals, placed in the middle of such stacks' channels, HSE06 gave a value for 43, and was 0.13 eV off on average (7% of the gap). That missed our marks, but beat predicting no change between like cases. Against 24 measured levels of transition metals placed likewise, HSE06 was 0.18 eV off on average (13% of the gap). That passed our check. Against 9 measured levels in insulators, which are less surely assigned, HSE06 gave a value for 7, and was 0.54 eV off on average (8% of the insulator's calculated gap), mostly too low. That missed our marks, but beat predicting no change between like cases. Against 36 measured valence offsets at insulators, HSE06 was 0.73 eV off on average (36% of their size), mostly too low. That missed our marks, but beat predicting no change between like cases. HSE06's isotropic hyperfine couplings were a median of 22% from 9 measured ones. That missed our marks, but beat predicting no change between like cases. On SiO₂ on strained Si₀.₅Ge₀.₅(001): The disorder of so small a cell leaves a built-in field of about 0.5 V/nm in the film, in HSE06, which shifts its levels with depth."], "members": [{"member": "7.9 Å into the Si₀.₅Ge₀.₅ from interface 1, strained Si₀.₅Ge₀.₅(001) under SiO₂ (at Si64, which was bonded to two Ge and two Si)", "note": "In HSE06's charge −3 a neighbouring Si has moved into the vacant site and left its own, which makes another defect. So a level between such a charge and another joins two different defects. In charge −3 the atoms ended in different forms in HSE06 and r²SCAN, so part of their difference is one of structure.", "HSE06": 0.5}, {"member": "4.9 Å into the Si₀.₅Ge₀.₅ from interface 1, strained Si₀.₅Ge₀.₅(001) under SiO₂ (at Si74, which was bonded to two Ge and two Si)", "note": "In HSE06's charge −3 every held start rebonded, so that the defect left the site at which it was made, or spread into the glass. A level to a charge that stayed includes that rearrangement, which needn't be undone when the carrier returns. In r²SCAN charge 0 lies 0.30 eV lower, by its relaxation alone, once the defect has moved to a site nearby, which isn't counted here. In r²SCAN charge −1 lies 0.23 eV lower, by its relaxation alone, once the defect has moved to a site nearby, which isn't counted here. In r²SCAN charge −2 lies 0.21 eV lower, by its relaxation alone, once the defect has moved to a site nearby, which isn't counted here.", "HSE06": 0.46, "HISS": 0.8, "TASK": 0.27, "r²SCAN": 0.27}, {"member": "2.2 Å into the Si₀.₅Ge₀.₅ from interface 1, strained Si₀.₅Ge₀.₅(001) under SiO₂ (at Si96, which was bonded to two Ge and two Si)", "note": "A cell of twice the area moves HSE06's energy of charge 0 by +0.28 eV, so the values aren't converged to better than that.", "HSE06": 0.68, "HISS": 0.95, "TASK": 0.54, "r²SCAN": 0.5}, {"member": "0.9 Å into the Si₀.₅Ge₀.₅ from interface 1, strained Si₀.₅Ge₀.₅(001) under SiO₂ (at Si98, which was bonded to two O, one Ge and one Si)", "note": "In HSE06's charge 0 and −1 a neighbouring Si has moved into the vacant site and left its own, which makes another defect. So a level between such a charge and another joins two different defects. A cell of twice the area moves HSE06's energy of charge 0 by +0.19 eV, so the values aren't converged to better than that.", "HSE06": 1.79, "HISS": 2.21, "TASK": 1.96, "r²SCAN": 1.63}, {"member": "0.6 Å into the amorphous SiO₂ from interface 1, strained Si₀.₅Ge₀.₅(001) under SiO₂ (at Si105, which was bonded to two O, one Ge and one Si)", "note": "In HSE06's charge 0, −1 and −2 the defect's rebonding has left Si94 short of a bond, about 6 Å away and 2.2 Å into the Si₀.₅Ge₀.₅ from interface 1, strained Si₀.₅Ge₀.₅(001) under SiO₂. A carrier on such an atom counts as staying at the defect, but the place given and the model of the images don't follow it there. A cell of twice the area moves HSE06's energy of charge 0 by +0.32 eV, −1 by +0.28 eV and −2 by +0.27 eV, so the values aren't converged to better than that.", "HSE06": 0.63, "HISS": 0.91, "TASK": 0.58, "r²SCAN": 0.4}]}, {"quantity": "the level −2/−3, in eV over the valence edge of Si₀.₅Ge₀.₅", "methods_and_checks": ["Plane-wave PAW DFT, with waves that fade out about a cutoff of 510 eV and end at 561, the one k-point (¼, ¼, ¼) and 0.01 eV of Gaussian smearing. The meta-GGA r²SCAN and the screened hybrid HSE06 each relaxed all the atoms, at a fixed lattice. Each cell is a periodic stack of 200 to 350 atoms or so, and a charge's images are corrected for in a model of layered dielectrics. Each charge has the lowest form that a search found near that site with the charge kept at the defect. Where a level lies outside the stack's gap, one of its charges is only metastable, and may lie several eV over a form that gives its carrier to the bands. A layer's band edges are calculated apart, in the same functional on a k-mesh, and lined up by the potential at its inner atoms. They are the bulk material's, and lack a thin layer's confinement, though a monolayer's are those of the lone sheet. A crystal's have r²SCAN's shift from spin–orbit coupling, which nothing else has, and a glass's lie in the tails of its bands. Against 10 measured levels of dangling bonds at Si and SiC under SiO₂, HSE06 was 0.58 eV off on average (28% of the gap). That failed our check, as it did no better between like cases than predicting no change. On Si its +1/0 levels were on average 0.31 eV too low (28%), and its 0/−1 levels 0.13 eV too high (12%). On SiC those of a C adatom over a second-layer C, which may not be the measured centre, were 2.01 eV too high (62%). Against 46 measured levels of main-group defects in bulk crystals, placed in the middle of such stacks' channels, HSE06 gave a value for 43, and was 0.13 eV off on average (7% of the gap). That missed our marks, but beat predicting no change between like cases. Against 24 measured levels of transition metals placed likewise, HSE06 was 0.18 eV off on average (13% of the gap). That passed our check. Against 9 measured levels in insulators, which are less surely assigned, HSE06 gave a value for 7, and was 0.54 eV off on average (8% of the insulator's calculated gap), mostly too low. That missed our marks, but beat predicting no change between like cases. Against 36 measured valence offsets at insulators, HSE06 was 0.73 eV off on average (36% of their size), mostly too low. That missed our marks, but beat predicting no change between like cases. HSE06's isotropic hyperfine couplings were a median of 22% from 9 measured ones. That missed our marks, but beat predicting no change between like cases. On SiO₂ on strained Si₀.₅Ge₀.₅(001): The disorder of so small a cell leaves a built-in field of about 0.5 V/nm in the film, in HSE06, which shifts its levels with depth."], "members": [{"member": "7.9 Å into the Si₀.₅Ge₀.₅ from interface 1, strained Si₀.₅Ge₀.₅(001) under SiO₂ (at Si64, which was bonded to two Ge and two Si)", "note": "In HSE06's charge −3 a neighbouring Si has moved into the vacant site and left its own, which makes another defect. So a level between such a charge and another joins two different defects. In charge −3 the atoms ended in different forms in HSE06 and r²SCAN, so part of their difference is one of structure.", "r²SCAN": 0.8}, {"member": "4.9 Å into the Si₀.₅Ge₀.₅ from interface 1, strained Si₀.₅Ge₀.₅(001) under SiO₂ (at Si74, which was bonded to two Ge and two Si)", "note": "In HSE06's charge −3 every held start rebonded, so that the defect left the site at which it was made, or spread into the glass. A level to a charge that stayed includes that rearrangement, which needn't be undone when the carrier returns. In r²SCAN charge 0 lies 0.30 eV lower, by its relaxation alone, once the defect has moved to a site nearby, which isn't counted here. In r²SCAN charge −1 lies 0.23 eV lower, by its relaxation alone, once the defect has moved to a site nearby, which isn't counted here. In r²SCAN charge −2 lies 0.21 eV lower, by its relaxation alone, once the defect has moved to a site nearby, which isn't counted here.", "HSE06": 0.98, "HISS": 1.26, "TASK": 1.06, "r²SCAN": 0.73}]}, {"quantity": "the formation energy of charge 0, in eV, with atoms exchanged with their elements", "methods_and_checks": ["Plane-wave PAW DFT, with waves that fade out about a cutoff of 510 eV and end at 561, the one k-point (¼, ¼, ¼) and 0.01 eV of Gaussian smearing. The meta-GGA r²SCAN and the screened hybrid HSE06 each relaxed all the atoms, at a fixed lattice. Each cell is a periodic stack of 200 to 350 atoms or so, and a charge's images are corrected for in a model of layered dielectrics. Each charge has the lowest form that a search found near that site with the charge kept at the defect. Where a level lies outside the stack's gap, one of its charges is only metastable, and may lie several eV over a form that gives its carrier to the bands. A layer's band edges are calculated apart, in the same functional on a k-mesh, and lined up by the potential at its inner atoms. They are the bulk material's, and lack a thin layer's confinement, though a monolayer's are those of the lone sheet. A crystal's have r²SCAN's shift from spin–orbit coupling, which nothing else has, and a glass's lie in the tails of its bands. Against 10 measured levels of dangling bonds at Si and SiC under SiO₂, HSE06 was 0.58 eV off on average (28% of the gap). That failed our check, as it did no better between like cases than predicting no change. On Si its +1/0 levels were on average 0.31 eV too low (28%), and its 0/−1 levels 0.13 eV too high (12%). On SiC those of a C adatom over a second-layer C, which may not be the measured centre, were 2.01 eV too high (62%). Against 46 measured levels of main-group defects in bulk crystals, placed in the middle of such stacks' channels, HSE06 gave a value for 43, and was 0.13 eV off on average (7% of the gap). That missed our marks, but beat predicting no change between like cases. Against 24 measured levels of transition metals placed likewise, HSE06 was 0.18 eV off on average (13% of the gap). That passed our check. Against 9 measured levels in insulators, which are less surely assigned, HSE06 gave a value for 7, and was 0.54 eV off on average (8% of the insulator's calculated gap), mostly too low. That missed our marks, but beat predicting no change between like cases. Against 36 measured valence offsets at insulators, HSE06 was 0.73 eV off on average (36% of their size), mostly too low. That missed our marks, but beat predicting no change between like cases. HSE06's isotropic hyperfine couplings were a median of 22% from 9 measured ones. That missed our marks, but beat predicting no change between like cases. On SiO₂ on strained Si₀.₅Ge₀.₅(001): The disorder of so small a cell leaves a built-in field of about 0.5 V/nm in the film, in HSE06, which shifts its levels with depth."], "members": [{"member": "7.9 Å into the Si₀.₅Ge₀.₅ from interface 1, strained Si₀.₅Ge₀.₅(001) under SiO₂ (at Si64, which was bonded to two Ge and two Si)", "note": "In HSE06's charge −3 a neighbouring Si has moved into the vacant site and left its own, which makes another defect. So a level between such a charge and another joins two different defects. In charge −3 the atoms ended in different forms in HSE06 and r²SCAN, so part of their difference is one of structure.", "HSE06": 3.19, "HISS": 3.83, "r²SCAN": 3.06}, {"member": "4.9 Å into the Si₀.₅Ge₀.₅ from interface 1, strained Si₀.₅Ge₀.₅(001) under SiO₂ (at Si74, which was bonded to two Ge and two Si)", "note": "In HSE06's charge −3 every held start rebonded, so that the defect left the site at which it was made, or spread into the glass. A level to a charge that stayed includes that rearrangement, which needn't be undone when the carrier returns. In r²SCAN charge 0 lies 0.30 eV lower, by its relaxation alone, once the defect has moved to a site nearby, which isn't counted here. In r²SCAN charge −1 lies 0.23 eV lower, by its relaxation alone, once the defect has moved to a site nearby, which isn't counted here. In r²SCAN charge −2 lies 0.21 eV lower, by its relaxation alone, once the defect has moved to a site nearby, which isn't counted here.", "HSE06": 3.37, "HISS": 3.79, "r²SCAN": 3.19}, {"member": "2.2 Å into the Si₀.₅Ge₀.₅ from interface 1, strained Si₀.₅Ge₀.₅(001) under SiO₂ (at Si96, which was bonded to two Ge and two Si)", "note": "A cell of twice the area moves HSE06's energy of charge 0 by +0.28 eV, so the values aren't converged to better than that.", "HSE06": 1.89, "HISS": 2.32, "r²SCAN": 1.8}, {"member": "0.9 Å into the Si₀.₅Ge₀.₅ from interface 1, strained Si₀.₅Ge₀.₅(001) under SiO₂ (at Si98, which was bonded to two O, one Ge and one Si)", "note": "In HSE06's charge 0 and −1 a neighbouring Si has moved into the vacant site and left its own, which makes another defect. So a level between such a charge and another joins two different defects. A cell of twice the area moves HSE06's energy of charge 0 by +0.19 eV, so the values aren't converged to better than that.", "HSE06": 0.79, "HISS": 1.13, "r²SCAN": 0.68}, {"member": "0.6 Å into the amorphous SiO₂ from interface 1, strained Si₀.₅Ge₀.₅(001) under SiO₂ (at Si105, which was bonded to two O, one Ge and one Si)", "note": "In HSE06's charge 0, −1 and −2 the defect's rebonding has left Si94 short of a bond, about 6 Å away and 2.2 Å into the Si₀.₅Ge₀.₅ from interface 1, strained Si₀.₅Ge₀.₅(001) under SiO₂. A carrier on such an atom counts as staying at the defect, but the place given and the model of the images don't follow it there. A cell of twice the area moves HSE06's energy of charge 0 by +0.32 eV, −1 by +0.28 eV and −2 by +0.27 eV, so the values aren't converged to better than that.", "HSE06": 1.65, "HISS": 1.83, "r²SCAN": 1.66}], "agreement": {"margin": 0.05, "all methods": {"on_each_member's_sign": {"agree": 5, "disagree": 0}, "on_each_pair's_order": {"agree": 9, "disagree": 0, "too_close_to_tell": 1}}, "HISS against HSE06": {"on_each_member's_sign": {"agree": 5, "disagree": 0}, "on_each_pair's_order": {"agree": 9, "disagree": 0, "too_close_to_tell": 1}, "mean_difference": 0.402, "mean_absolute_difference_as_percent_of_the_mean_size": 18.5, "mean_absolute_difference_in_changes_between_members_as_percent_of_their_mean_size": 15.1}, "r²SCAN against HSE06": {"on_each_member's_sign": {"agree": 5, "disagree": 0}, "on_each_pair's_order": {"agree": 10, "disagree": 0}, "mean_difference": -0.1, "mean_absolute_difference_as_percent_of_the_mean_size": 4.8, "mean_absolute_difference_in_changes_between_members_as_percent_of_their_mean_size": 6.3}}}, {"quantity": "the formation energy of charge −1, in eV, with atoms exchanged with their elements and the Fermi level at the valence edge of Si₀.₅Ge₀.₅", "methods_and_checks": ["Plane-wave PAW DFT, with waves that fade out about a cutoff of 510 eV and end at 561, the one k-point (¼, ¼, ¼) and 0.01 eV of Gaussian smearing. The meta-GGA r²SCAN and the screened hybrid HSE06 each relaxed all the atoms, at a fixed lattice. Each cell is a periodic stack of 200 to 350 atoms or so, and a charge's images are corrected for in a model of layered dielectrics. Each charge has the lowest form that a search found near that site with the charge kept at the defect. Where a level lies outside the stack's gap, one of its charges is only metastable, and may lie several eV over a form that gives its carrier to the bands. A layer's band edges are calculated apart, in the same functional on a k-mesh, and lined up by the potential at its inner atoms. They are the bulk material's, and lack a thin layer's confinement, though a monolayer's are those of the lone sheet. A crystal's have r²SCAN's shift from spin–orbit coupling, which nothing else has, and a glass's lie in the tails of its bands. Against 10 measured levels of dangling bonds at Si and SiC under SiO₂, HSE06 was 0.58 eV off on average (28% of the gap). That failed our check, as it did no better between like cases than predicting no change. On Si its +1/0 levels were on average 0.31 eV too low (28%), and its 0/−1 levels 0.13 eV too high (12%). On SiC those of a C adatom over a second-layer C, which may not be the measured centre, were 2.01 eV too high (62%). Against 46 measured levels of main-group defects in bulk crystals, placed in the middle of such stacks' channels, HSE06 gave a value for 43, and was 0.13 eV off on average (7% of the gap). That missed our marks, but beat predicting no change between like cases. Against 24 measured levels of transition metals placed likewise, HSE06 was 0.18 eV off on average (13% of the gap). That passed our check. Against 9 measured levels in insulators, which are less surely assigned, HSE06 gave a value for 7, and was 0.54 eV off on average (8% of the insulator's calculated gap), mostly too low. That missed our marks, but beat predicting no change between like cases. Against 36 measured valence offsets at insulators, HSE06 was 0.73 eV off on average (36% of their size), mostly too low. That missed our marks, but beat predicting no change between like cases. HSE06's isotropic hyperfine couplings were a median of 22% from 9 measured ones. That missed our marks, but beat predicting no change between like cases. On SiO₂ on strained Si₀.₅Ge₀.₅(001): The disorder of so small a cell leaves a built-in field of about 0.5 V/nm in the film, in HSE06, which shifts its levels with depth."], "members": [{"member": "7.9 Å into the Si₀.₅Ge₀.₅ from interface 1, strained Si₀.₅Ge₀.₅(001) under SiO₂ (at Si64, which was bonded to two Ge and two Si)", "note": "In HSE06's charge −3 a neighbouring Si has moved into the vacant site and left its own, which makes another defect. So a level between such a charge and another joins two different defects. In charge −3 the atoms ended in different forms in HSE06 and r²SCAN, so part of their difference is one of structure.", "HSE06": 3.44, "HISS": 4.3, "r²SCAN": 3.08}, {"member": "4.9 Å into the Si₀.₅Ge₀.₅ from interface 1, strained Si₀.₅Ge₀.₅(001) under SiO₂ (at Si74, which was bonded to two Ge and two Si)", "note": "In HSE06's charge −3 every held start rebonded, so that the defect left the site at which it was made, or spread into the glass. A level to a charge that stayed includes that rearrangement, which needn't be undone when the carrier returns. In r²SCAN charge 0 lies 0.30 eV lower, by its relaxation alone, once the defect has moved to a site nearby, which isn't counted here. In r²SCAN charge −1 lies 0.23 eV lower, by its relaxation alone, once the defect has moved to a site nearby, which isn't counted here. In r²SCAN charge −2 lies 0.21 eV lower, by its relaxation alone, once the defect has moved to a site nearby, which isn't counted here.", "HSE06": 3.45, "HISS": 4.21, "r²SCAN": 3.12}, {"member": "2.2 Å into the Si₀.₅Ge₀.₅ from interface 1, strained Si₀.₅Ge₀.₅(001) under SiO₂ (at Si96, which was bonded to two Ge and two Si)", "note": "A cell of twice the area moves HSE06's energy of charge 0 by +0.28 eV, so the values aren't converged to better than that.", "HSE06": 2.2, "HISS": 2.78, "r²SCAN": 1.94}, {"member": "0.9 Å into the Si₀.₅Ge₀.₅ from interface 1, strained Si₀.₅Ge₀.₅(001) under SiO₂ (at Si98, which was bonded to two O, one Ge and one Si)", "note": "In HSE06's charge 0 and −1 a neighbouring Si has moved into the vacant site and left its own, which makes another defect. So a level between such a charge and another joins two different defects. A cell of twice the area moves HSE06's energy of charge 0 by +0.19 eV, so the values aren't converged to better than that.", "HSE06": 1.4, "HISS": 1.91, "r²SCAN": 1.06}, {"member": "0.6 Å into the amorphous SiO₂ from interface 1, strained Si₀.₅Ge₀.₅(001) under SiO₂ (at Si105, which was bonded to two O, one Ge and one Si)", "note": "In HSE06's charge 0, −1 and −2 the defect's rebonding has left Si94 short of a bond, about 6 Å away and 2.2 Å into the Si₀.₅Ge₀.₅ from interface 1, strained Si₀.₅Ge₀.₅(001) under SiO₂. A carrier on such an atom counts as staying at the defect, but the place given and the model of the images don't follow it there. A cell of twice the area moves HSE06's energy of charge 0 by +0.32 eV, −1 by +0.28 eV and −2 by +0.27 eV, so the values aren't converged to better than that.", "HSE06": 1.71, "HISS": 2.0, "r²SCAN": 1.49}], "agreement": {"margin": 0.05, "all methods": {"on_each_member's_sign": {"agree": 5, "disagree": 0}, "on_each_pair's_order": {"agree": 9, "disagree": 0, "too_close_to_tell": 1}}, "HISS against HSE06": {"on_each_member's_sign": {"agree": 5, "disagree": 0}, "on_each_pair's_order": {"agree": 9, "disagree": 0, "too_close_to_tell": 1}, "mean_difference": 0.6, "mean_absolute_difference_as_percent_of_the_mean_size": 24.6, "mean_absolute_difference_in_changes_between_members_as_percent_of_their_mean_size": 23.8}, "r²SCAN against HSE06": {"on_each_member's_sign": {"agree": 5, "disagree": 0}, "on_each_pair's_order": {"agree": 9, "disagree": 0, "too_close_to_tell": 1}, "mean_difference": -0.302, "mean_absolute_difference_as_percent_of_the_mean_size": 12.4, "mean_absolute_difference_in_changes_between_members_as_percent_of_their_mean_size": 6.2}}}, {"quantity": "the formation energy of charge −2, in eV, with atoms exchanged with their elements and the Fermi level at the valence edge of Si₀.₅Ge₀.₅", "methods_and_checks": ["Plane-wave PAW DFT, with waves that fade out about a cutoff of 510 eV and end at 561, the one k-point (¼, ¼, ¼) and 0.01 eV of Gaussian smearing. The meta-GGA r²SCAN and the screened hybrid HSE06 each relaxed all the atoms, at a fixed lattice. Each cell is a periodic stack of 200 to 350 atoms or so, and a charge's images are corrected for in a model of layered dielectrics. Each charge has the lowest form that a search found near that site with the charge kept at the defect. Where a level lies outside the stack's gap, one of its charges is only metastable, and may lie several eV over a form that gives its carrier to the bands. A layer's band edges are calculated apart, in the same functional on a k-mesh, and lined up by the potential at its inner atoms. They are the bulk material's, and lack a thin layer's confinement, though a monolayer's are those of the lone sheet. A crystal's have r²SCAN's shift from spin–orbit coupling, which nothing else has, and a glass's lie in the tails of its bands. Against 10 measured levels of dangling bonds at Si and SiC under SiO₂, HSE06 was 0.58 eV off on average (28% of the gap). That failed our check, as it did no better between like cases than predicting no change. On Si its +1/0 levels were on average 0.31 eV too low (28%), and its 0/−1 levels 0.13 eV too high (12%). On SiC those of a C adatom over a second-layer C, which may not be the measured centre, were 2.01 eV too high (62%). Against 46 measured levels of main-group defects in bulk crystals, placed in the middle of such stacks' channels, HSE06 gave a value for 43, and was 0.13 eV off on average (7% of the gap). That missed our marks, but beat predicting no change between like cases. Against 24 measured levels of transition metals placed likewise, HSE06 was 0.18 eV off on average (13% of the gap). That passed our check. Against 9 measured levels in insulators, which are less surely assigned, HSE06 gave a value for 7, and was 0.54 eV off on average (8% of the insulator's calculated gap), mostly too low. That missed our marks, but beat predicting no change between like cases. Against 36 measured valence offsets at insulators, HSE06 was 0.73 eV off on average (36% of their size), mostly too low. That missed our marks, but beat predicting no change between like cases. HSE06's isotropic hyperfine couplings were a median of 22% from 9 measured ones. That missed our marks, but beat predicting no change between like cases. On SiO₂ on strained Si₀.₅Ge₀.₅(001): The disorder of so small a cell leaves a built-in field of about 0.5 V/nm in the film, in HSE06, which shifts its levels with depth."], "members": [{"member": "7.9 Å into the Si₀.₅Ge₀.₅ from interface 1, strained Si₀.₅Ge₀.₅(001) under SiO₂ (at Si64, which was bonded to two Ge and two Si)", "note": "In HSE06's charge −3 a neighbouring Si has moved into the vacant site and left its own, which makes another defect. So a level between such a charge and another joins two different defects. In charge −3 the atoms ended in different forms in HSE06 and r²SCAN, so part of their difference is one of structure.", "HSE06": 3.94, "HISS": 5.08, "r²SCAN": 3.41}, {"member": "4.9 Å into the Si₀.₅Ge₀.₅ from interface 1, strained Si₀.₅Ge₀.₅(001) under SiO₂ (at Si74, which was bonded to two Ge and two Si)", "note": "In HSE06's charge −3 every held start rebonded, so that the defect left the site at which it was made, or spread into the glass. A level to a charge that stayed includes that rearrangement, which needn't be undone when the carrier returns. In r²SCAN charge 0 lies 0.30 eV lower, by its relaxation alone, once the defect has moved to a site nearby, which isn't counted here. In r²SCAN charge −1 lies 0.23 eV lower, by its relaxation alone, once the defect has moved to a site nearby, which isn't counted here. In r²SCAN charge −2 lies 0.21 eV lower, by its relaxation alone, once the defect has moved to a site nearby, which isn't counted here.", "HSE06": 3.91, "HISS": 5.01, "r²SCAN": 3.39}, {"member": "2.2 Å into the Si₀.₅Ge₀.₅ from interface 1, strained Si₀.₅Ge₀.₅(001) under SiO₂ (at Si96, which was bonded to two Ge and two Si)", "note": "A cell of twice the area moves HSE06's energy of charge 0 by +0.28 eV, so the values aren't converged to better than that.", "HSE06": 2.88, "HISS": 3.73, "r²SCAN": 2.43}, {"member": "0.9 Å into the Si₀.₅Ge₀.₅ from interface 1, strained Si₀.₅Ge₀.₅(001) under SiO₂ (at Si98, which was bonded to two O, one Ge and one Si)", "note": "In HSE06's charge 0 and −1 a neighbouring Si has moved into the vacant site and left its own, which makes another defect. So a level between such a charge and another joins two different defects. A cell of twice the area moves HSE06's energy of charge 0 by +0.19 eV, so the values aren't converged to better than that.", "HSE06": 3.2, "HISS": 4.12, "r²SCAN": 2.69}, {"member": "0.6 Å into the amorphous SiO₂ from interface 1, strained Si₀.₅Ge₀.₅(001) under SiO₂ (at Si105, which was bonded to two O, one Ge and one Si)", "note": "In HSE06's charge 0, −1 and −2 the defect's rebonding has left Si94 short of a bond, about 6 Å away and 2.2 Å into the Si₀.₅Ge₀.₅ from interface 1, strained Si₀.₅Ge₀.₅(001) under SiO₂. A carrier on such an atom counts as staying at the defect, but the place given and the model of the images don't follow it there. A cell of twice the area moves HSE06's energy of charge 0 by +0.32 eV, −1 by +0.28 eV and −2 by +0.27 eV, so the values aren't converged to better than that.", "HSE06": 2.34, "HISS": 2.92, "r²SCAN": 1.89}], "agreement": {"margin": 0.05, "all methods": {"on_each_member's_sign": {"agree": 5, "disagree": 0}, "on_each_pair's_order": {"agree": 9, "disagree": 0, "too_close_to_tell": 1}}, "HISS against HSE06": {"on_each_member's_sign": {"agree": 5, "disagree": 0}, "on_each_pair's_order": {"agree": 9, "disagree": 0, "too_close_to_tell": 1}, "mean_difference": 0.918, "mean_absolute_difference_as_percent_of_the_mean_size": 28.2, "mean_absolute_difference_in_changes_between_members_as_percent_of_their_mean_size": 32.4}, "r²SCAN against HSE06": {"on_each_member's_sign": {"agree": 5, "disagree": 0}, "on_each_pair's_order": {"agree": 9, "disagree": 0, "too_close_to_tell": 1}, "mean_difference": -0.492, "mean_absolute_difference_as_percent_of_the_mean_size": 15.1, "mean_absolute_difference_in_changes_between_members_as_percent_of_their_mean_size": 5.4}}}, {"quantity": "the formation energy of charge −3, in eV, with atoms exchanged with their elements and the Fermi level at the valence edge of Si₀.₅Ge₀.₅", "methods_and_checks": ["Plane-wave PAW DFT, with waves that fade out about a cutoff of 510 eV and end at 561, the one k-point (¼, ¼, ¼) and 0.01 eV of Gaussian smearing. The meta-GGA r²SCAN and the screened hybrid HSE06 each relaxed all the atoms, at a fixed lattice. Each cell is a periodic stack of 200 to 350 atoms or so, and a charge's images are corrected for in a model of layered dielectrics. Each charge has the lowest form that a search found near that site with the charge kept at the defect. Where a level lies outside the stack's gap, one of its charges is only metastable, and may lie several eV over a form that gives its carrier to the bands. A layer's band edges are calculated apart, in the same functional on a k-mesh, and lined up by the potential at its inner atoms. They are the bulk material's, and lack a thin layer's confinement, though a monolayer's are those of the lone sheet. A crystal's have r²SCAN's shift from spin–orbit coupling, which nothing else has, and a glass's lie in the tails of its bands. Against 10 measured levels of dangling bonds at Si and SiC under SiO₂, HSE06 was 0.58 eV off on average (28% of the gap). That failed our check, as it did no better between like cases than predicting no change. On Si its +1/0 levels were on average 0.31 eV too low (28%), and its 0/−1 levels 0.13 eV too high (12%). On SiC those of a C adatom over a second-layer C, which may not be the measured centre, were 2.01 eV too high (62%). Against 46 measured levels of main-group defects in bulk crystals, placed in the middle of such stacks' channels, HSE06 gave a value for 43, and was 0.13 eV off on average (7% of the gap). That missed our marks, but beat predicting no change between like cases. Against 24 measured levels of transition metals placed likewise, HSE06 was 0.18 eV off on average (13% of the gap). That passed our check. Against 9 measured levels in insulators, which are less surely assigned, HSE06 gave a value for 7, and was 0.54 eV off on average (8% of the insulator's calculated gap), mostly too low. That missed our marks, but beat predicting no change between like cases. Against 36 measured valence offsets at insulators, HSE06 was 0.73 eV off on average (36% of their size), mostly too low. That missed our marks, but beat predicting no change between like cases. HSE06's isotropic hyperfine couplings were a median of 22% from 9 measured ones. That missed our marks, but beat predicting no change between like cases. On SiO₂ on strained Si₀.₅Ge₀.₅(001): The disorder of so small a cell leaves a built-in field of about 0.5 V/nm in the film, in HSE06, which shifts its levels with depth."], "members": [{"member": "7.9 Å into the Si₀.₅Ge₀.₅ from interface 1, strained Si₀.₅Ge₀.₅(001) under SiO₂ (at Si64, which was bonded to two Ge and two Si)", "note": "In HSE06's charge −3 a neighbouring Si has moved into the vacant site and left its own, which makes another defect. So a level between such a charge and another joins two different defects. In charge −3 the atoms ended in different forms in HSE06 and r²SCAN, so part of their difference is one of structure.", "HSE06": 4.97, "HISS": 6.36, "r²SCAN": 4.21}, {"member": "4.9 Å into the Si₀.₅Ge₀.₅ from interface 1, strained Si₀.₅Ge₀.₅(001) under SiO₂ (at Si74, which was bonded to two Ge and two Si)", "note": "In HSE06's charge −3 every held start rebonded, so that the defect left the site at which it was made, or spread into the glass. A level to a charge that stayed includes that rearrangement, which needn't be undone when the carrier returns. In r²SCAN charge 0 lies 0.30 eV lower, by its relaxation alone, once the defect has moved to a site nearby, which isn't counted here. In r²SCAN charge −1 lies 0.23 eV lower, by its relaxation alone, once the defect has moved to a site nearby, which isn't counted here. In r²SCAN charge −2 lies 0.21 eV lower, by its relaxation alone, once the defect has moved to a site nearby, which isn't counted here.", "HSE06": 4.89, "HISS": 6.27, "r²SCAN": 4.12}], "agreement": {"margin": 0.05, "all methods": {"on_each_member's_sign": {"agree": 2, "disagree": 0}, "on_each_pair's_order": {"agree": 1, "disagree": 0}}, "HISS against HSE06": {"on_each_member's_sign": {"agree": 2, "disagree": 0}, "on_each_pair's_order": {"agree": 1, "disagree": 0}, "mean_difference": 1.39, "mean_absolute_difference_as_percent_of_the_mean_size": 28.1, "mean_absolute_difference_in_changes_between_members_as_percent_of_their_mean_size": 12.5}, "r²SCAN against HSE06": {"on_each_member's_sign": {"agree": 2, "disagree": 0}, "on_each_pair's_order": {"agree": 1, "disagree": 0}, "mean_difference": -0.765, "mean_absolute_difference_as_percent_of_the_mean_size": 15.5, "mean_absolute_difference_in_changes_between_members_as_percent_of_their_mean_size": 12.5}}}]}